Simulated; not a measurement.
{"series": "Mo(acac)* + H* → Mo* + Hacac* (Hacac is acetylacetone (enol), C5H8O2) (acac is acetylacetonate, C5H7O2), on the clean faces of conductors", "what_changes": "the face", "about": "These values are gathered from the members' own records, and the series may have further members that aren't given here. A pair of members is compared in the methods that have both. The methods disagree on it if two put it in opposite orders, each by more than any stated margin, and it's otherwise too close to tell if one is within that margin. Signs are counted likewise. A percentage is null where the mean size is within the margin. Agreement between methods doesn't show that they're right.", "quantities": [{"quantity": "the reaction's energy, in eV", "methods_and_checks": ["Plane-wave PAW DFT. rev-vdW-DF2 made the structures and vibrations, from starts that learned potentials proposed, and r²SCAN+rVV10, optB88-vdW and RPBE are single points on those structures. optB88-vdW is close kin to rev-vdW-DF2, so their agreement shows little, and RPBE has no dispersion, so it binds large fragments too weakly. A star marks what is adsorbed. Each fragment is alone in its cell on a clean face, where a film that grows is crowded and rough. Energies are electronic, with no zero-point energy unless they say so. Against 9 binding energies of H, O and small molecules on Ru, Rh and Ir, derived from measurements, the mean absolute error was 0.33 eV (29% of the mean size) in rev-vdW-DF2, 0.49 (43%) in r²SCAN+rVV10, 0.33 (29%) in optB88-vdW and 0.29 (25%) in RPBE. In rev-vdW-DF2, all of them were too strong. RPBE's error is mostly that of NH₃ and two alkanes, which it binds too weakly or not at all. In rev-vdW-DF2, 7 differences between them of over 0.2 eV (0.61 on average) were 25% off, and 100% had the right sign. So rev-vdW-DF2 missed our pass mark (0.2 eV and 25%, with differences under 50% off and 85% right in sign). Trends between faces are barely tested. No measured case had a halogen, a precursor or a large ligand, or was on Mo or a compound. In all 26 whole reactions that were checked against tabulated enthalpies (of metal halides, carbonyls and RuO₄), all four methods put the way from the gaseous precursor to the film too far uphill, by a mean 1.6 to 1.9 eV a molecule (47% to 57% of the mean size). Their spread doesn't show this error, and how it's shared among the steps is unknown."], "members": [{"member": "Mo(110)", "rev-vdW-DF2": 1.07, "r²SCAN+rVV10": 1.11, "optB88-vdW": 1.15, "RPBE": 1.2}, {"member": "Mo(111)", "rev-vdW-DF2": 1.01, "r²SCAN+rVV10": 1.12, "optB88-vdW": 0.97, "RPBE": 0.95}, {"member": "Mo(321)", "rev-vdW-DF2": 1.24, "r²SCAN+rVV10": 1.42, "optB88-vdW": 1.21, "RPBE": 0.79}], "agreement": {"margin": 0.05, "all methods but RPBE": {"on_each_member's_sign": {"agree": 3, "disagree": 0}, "on_each_pair's_order": {"agree": 2, "disagree": 0, "too_close_to_tell": 1}}, "all methods": {"on_each_member's_sign": {"agree": 3, "disagree": 0}, "on_each_pair's_order": {"agree": 0, "disagree": 2, "too_close_to_tell": 1}}, "r²SCAN+rVV10 against rev-vdW-DF2": {"on_each_member's_sign": {"agree": 3, "disagree": 0}, "on_each_pair's_order": {"agree": 2, "disagree": 0, "too_close_to_tell": 1}, "mean_difference": 0.11, "mean_absolute_difference_as_percent_of_the_mean_size": 9.9, "mean_absolute_difference_in_changes_between_members_as_percent_of_their_mean_size": 60.9}, "optB88-vdW against rev-vdW-DF2": {"on_each_member's_sign": {"agree": 3, "disagree": 0}, "on_each_pair's_order": {"agree": 3, "disagree": 0}, "mean_difference": 0.00333, "mean_absolute_difference_as_percent_of_the_mean_size": 4.5, "mean_absolute_difference_in_changes_between_members_as_percent_of_their_mean_size": 52.2}, "RPBE against rev-vdW-DF2": {"on_each_member's_sign": {"agree": 3, "disagree": 0}, "on_each_pair's_order": {"agree": 1, "disagree": 2}, "mean_difference": -0.127, "mean_absolute_difference_as_percent_of_the_mean_size": 19.3, "mean_absolute_difference_in_changes_between_members_as_percent_of_their_mean_size": 252.2}}}, {"quantity": "the barrier, as the rise from the reactants to the highest of them, the top and the products, in eV", "methods_and_checks": ["Plane-wave PAW DFT. rev-vdW-DF2 made the structures and vibrations, from starts that learned potentials proposed, and r²SCAN+rVV10, optB88-vdW and RPBE are single points on those structures. optB88-vdW is close kin to rev-vdW-DF2, so their agreement shows little, and RPBE has no dispersion, so it binds large fragments too weakly. A star marks what is adsorbed. Each fragment is alone in its cell on a clean face, where a film that grows is crowded and rough. Energies are electronic, with no zero-point energy unless they say so. Against 15 barriers of small molecules on Ru, Rh, Ir and NiAl, derived from measurements (three are those of functionals that match molecular beams, one of them RPBE), the mean absolute error was 0.41 eV (46% of the mean size) in rev-vdW-DF2, 0.50 (55%) in r²SCAN+rVV10, 0.35 (39%) in optB88-vdW and 0.16 (18%) in RPBE. On average rev-vdW-DF2 put the 7 from the gas 0.56 eV (77%) too low, the 5 splittings on the surface 0.29 eV (31%) too low and the 3 recombinations 0.28 eV (22%) too high. In rev-vdW-DF2, 29 differences between them of over 0.2 eV (0.87 on average) were 58% off, and 86% had the right sign. So rev-vdW-DF2 missed our pass mark (0.2 eV and 25%, with differences under 50% off and 85% right in sign). RPBE met it. Trends between faces are barely tested. No measured case had a halogen, a precursor or a large ligand, or was on Mo or a silicide. In all 26 whole reactions that were checked against tabulated enthalpies (of metal halides, carbonyls and RuO₄), all four methods put the way from the gaseous precursor to the film too far uphill, by a mean 1.6 to 1.9 eV a molecule (47% to 57% of the mean size). Their spread doesn't show this error, and how it's shared among the steps is unknown."], "members": [{"member": "Mo(110)", "note": "On the lowest proposed path DFT couldn't converge this step's saddle, so the barrier is only an estimate, which may be too high or too low. ", "r²SCAN+rVV10": 1.5, "optB88-vdW": 1.39, "RPBE": 1.59}, {"member": "Mo(111)", "rev-vdW-DF2": 2.19, "r²SCAN+rVV10": 2.41, "optB88-vdW": 2.2, "RPBE": 2.06}, {"member": "Mo(321)", "note": "On the lowest proposed path DFT couldn't converge this step's saddle, so the barrier is only an estimate, which may be too high or too low. ", "r²SCAN+rVV10": 2.88, "optB88-vdW": 2.47, "RPBE": 1.82}]}]}